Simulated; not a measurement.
{"formula": "C9H10N2O4S", "space_group": "P2_1", "property": "effective masses", "method": {"name": "r²SCAN+rVV10 without spin–orbit coupling or phonons, as the bare bands' conductivity masses, averaged over each edge's carriers at 300 K", "program": "The DFT code and BoltzTraP2 26.3.1", "known_error": "We have no test on crystals of molecules, whose masses depend strongly on the functional, and whose real carriers often hop as small polarons."}, "notes": ["A carrier's mass is the harmonic mean over directions.", "The distance to the next band is the least at one k-point, among the states within 0.1 eV of the edge.", "Values are capped at 50 mₑ. A heavier mass is only rough, and the interpolation's noise can make it far too light.", "Coordinates of k are in the reciprocal axes of the conventional cell.", "The remaining notes are on the crystal's structure and ground state.", "In a crystal of molecules, the gap in r²SCAN+rVV10 was typically 35 to 45% narrower than by G₀W₀ in our tests."], "structure": {"cell": {"a": 8.744, "b": 4.709, "c": 11.812, "beta": 91.22}, "sites": [["C", "2a", 0.037, -0.0046, 0.3766], ["C", "2a", 0.1049, 0.6678, 0.6579], ["C", "2a", 0.1627, 0.4903, 0.0475], ["C", "2a", 0.1743, 0.5, 0.8315], ["C", "2a", 0.2214, 0.5832, 0.9475], ["C", "2a", 0.2296, 0.6291, 0.1428], ["C", "2a", 0.2578, 0.5046, 0.6487], ["C", "2a", 0.3381, 0.8236, 0.1133], ["C", "2a", 0.3721, 0.693, 0.5902], ["H", "2a", 0.0749, 0.3291, 0.0523], ["H", "2a", 0.1046, 0.8697, 0.6133], ["H", "2a", 0.1007, 0.3107, 0.8321], ["H", "2a", 0.158, 0.3654, 0.3943], ["H", "2a", 0.197, 0.5894, 0.2291], ["H", "2a", 0.2619, 0.0467, 0.4134], ["H", "2a", 0.2424, 0.3087, 0.6002], ["H", "2a", 0.4088, 0.955, 0.1678], ["H", "2a", 0.4592, 0.8356, 0.7406], ["H", "2a", 0.4643, 0.4894, 0.3822], ["O", "2a", 0.0337, 0.7339, 0.3825], ["O", "2a", 0.0979, 0.7301, 0.7759], ["O", "2a", 0.3038, 0.4472, 0.7625], ["O", "2a", 0.3674, 0.7108, 0.4852], ["N", "2a", 0.1636, 0.1501, 0.3923], ["N", "2a", 0.4669, 0.8443, 0.6556], ["S", "2a", 0.3581, 0.8415, 0.9697]], "relaxed_in": "r²SCAN+rVV10", "starting_structure": "a measured one from the Crystallography Open Database"}, "values": {"electron_mass_mₑ": 2.8, "electron_masses_by_direction_mₑ": {"along b": 1.2, "along a": 4.9, "along c": 26}, "electron_density_of_states_mass_mₑ": 3.2, "effective_density_of_conduction_states_at_300_K_per_cm3": 1.4e+20, "conduction_bottom_at": "zone-boundary point k = (0.5, 0, 0)", "distance_to_the_next_conduction_band_eV": 0.02, "hole_mass_mₑ": 2.9, "hole_masses_by_direction_mₑ": {"along b": 1.1, "along a": 7.9, "along c": "over 50"}, "hole_density_of_states_mass_mₑ": 6.1, "effective_density_of_valence_states_at_300_K_per_cm3": 3.8e+20, "valence_top_at": "zone-boundary point k = (0, 0.5, 0.5)", "distance_to_the_next_valence_band_eV": 0.0}, "ground_state": {"method": "r²SCAN+rVV10", "program": "dft", "energy_above_hull_meV_per_atom": 226, "magnetic_order": "none"}, "notes_on_the_results": {"notes": ["Holes, whose edge lies at the zone-boundary point k = (0, 0.5, 0.5): 1.09 mₑ along b, 7.92 along a and 270 along c, with a harmonic mean of 2.86. Their density-of-states mass, with all bands and valleys, is 6.14 mₑ. Two bands meet at the edge, to within 5 meV.", "The remaining notes are on the crystal's structure and ground state.", "Its volume ends 6% smaller than in the measured structure from which it began. The calculation leaves out thermal and zero-point expansion."]}, "run_times": {"this_property": ["r²SCAN+rVV10 single point with band energies, 6 runs (52 atoms, 24 k-points): from 9 s (bands at 1 k-point) to 80 s (bands at 320 k-points) on 16 vCPUs (Intel Xeon), summing to 5.2 min.", "BoltzTraP2, band interpolation and Boltzmann transport (52 atoms, 6 bands, 533 irreducible k-points): 3 s on 4 vCPUs (AMD EPYC).", "Together these used 83 vCPU-minutes."]}}